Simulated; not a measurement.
{"formula": "YAu3Ga2", "space_group": "C2/m", "property": "relaxed structure and formation energy", "method": {"name": "r²SCAN", "program": "our DFT code", "known_error": "On alloys and other crystals with few anions or none in our tests, it missed measured formation enthalpies by 0.05 eV per atom and volumes by 1.5% on average. Its competing phases and elements may have used any of our builds. Put on one zero, their energies agreed within 0.13 meV per atom in nine of ten, but about one magnetic run in fifty ended in another state."}, "notes": ["A learned potential took the relaxation's first steps, and DFT finished it. No distortion of lower symmetry was looked for, except any that an order of spins or orbitals brings, so the crystal may be unstable against one.", "The values with spin–orbit coupling rest on a further run, with no atom moved. All the others leave it out. In our tests on six compounds, our DFT code and VASP differed by 0.01 eV per atom on average in the coupling's effect on the formation energy.", "The hull is built from a list of measured and predicted phases of these elements, in the same method. Most of those were relaxed by a learned potential and then loosely by DFT, which in a few left the potential's cell as it was.", "In our tests the cohesive energies of 22 transition metals missed by 0.4 eV per atom on average, and a compound carries its elements' errors in proportion.", "The states at the Fermi level are averaged over about 0.1 eV.", "A label such as Y1 counts that element's sites, in the structure's order.", "The formation energy is relative to hcp Y (ferromagnetic in r²SCAN, unlike the real metal; the moments lower that metal by about 40 meV per Y atom), fcc Au and α-Ga."], "values": {"formation_energy_eV_per_atom": -0.569, "energy_above_hull_meV_per_atom": 19, "cohesive_energy_eV_per_atom": 3.91, "band_gap_eV": 0.0, "states_at_fermi_level_per_eV_per_atom": 0.34, "unenhanced_sommerfeld_coefficient_mJ_per_K2_per_mol_of_atoms": 0.81, "density_g_per_cm3": 11.73, "volume_Å3_per_atom": 19.32, "magnetic_order": "none", "formation_energy_with_spin_orbit_eV_per_atom": -0.59, "band_gap_with_spin_orbit_eV": 0.0, "states_at_fermi_level_with_spin_orbit_per_eV_per_atom": 0.35, "dimensions_of_bonding": 3, "is_polar": false, "nearest_neighbours_Å": {"Au–Ga": 2.48, "Y–Au": 3.04, "Y–Ga": 3.17}, "neighbours": {"Y1": "6 Au (4 at 3.04 and 2 at 3.26 Å) and 6 Ga (2 at 3.24 and 4 at 3.30 Å)", "Y2": "6 Ga (2 at 3.17, 2 at 3.21 and 2 at 3.38 Å) and 8 Au at 3.21 to 3.62 Å", "Au1": "4 Ga (2 at 2.56 and 2 at 2.72 Å), 4 Au at 2.95 Å and 4 Y at 3.43 Å", "Au2": "4 Ga (2 at 2.53 and 2 at 2.70 Å), 5 Au (1 at 2.93, 2 at 2.95 and 2 at 3.06 Å) and 3 Y (1 at 3.23, 1 at 3.26 and 1 at 3.62 Å)", "Au3": "4 Ga (1 at 2.48, 1 at 2.53 and 2 at 2.74 Å), 5 Au (1 at 2.93, 2 at 3.13 and 2 at 3.18 Å) and 2 Y at 3.21 Å", "Au4": "4 Ga (1 at 2.48, 1 at 2.50 and 2 at 2.70 Å), 1 Au at 2.80 Å and 2 Y at 3.34 Å [2 more Au at 3.27 Å]", "Au5": "4 Ga (1 at 2.69, 1 at 2.70 and 2 at 2.71 Å), 5 Au (1 at 2.80, 2 at 3.06 and 2 at 3.13 Å) and 2 Y at 3.04 Å", "Ga1": "6 Au at 2.50 to 2.71 Å and 3 Y (1 at 3.24 and 2 at 3.38 Å)", "Ga2": "7 Au at 2.48 to 2.74 Å, 1 Ga at 3.15 Å and 2 Y at 3.21 Å", "Ga3": "5 Au at 2.48 to 2.72 Å, 1 Ga at 3.15 Å and 4 Y (2 at 3.17 and 2 at 3.30 Å)"}, "lowest_mixture_of_other_formulas": [{"formula": "YAu2Ga2", "space_group": "P4/nmm", "share_of_atoms": 0.556, "formation_energy_eV_per_atom": -0.667, "structure_is_from": "OQMD"}, {"formula": "AuGa", "space_group": "Pnma", "share_of_atoms": 0.222, "formation_energy_eV_per_atom": -0.219, "structure_is_from": "the Materials Project"}, {"formula": "YAu3", "space_group": "Pmmn", "share_of_atoms": 0.222, "formation_energy_eV_per_atom": -0.759, "structure_is_from": "the Materials Project"}], "energy_above_that_mixture_meV_per_atom": 19}, "structure": {"cell": {"a": 16.918, "b": 4.18, "c": 10.31, "beta": 107.42}, "sites": [["Y", "2a", 0, 0, 0], ["Y", "4i", 0.1514, 0, 0.6905], ["Au", "2d", 0, 0.5, 0.5], ["Au", "4i", 0.0429, 0, 0.3303], ["Au", "4i", 0.2226, 0, 0.3785], ["Au", "4i", 0.3276, 0, 0.0491], ["Au", "4i", 0.3869, 0, 0.8228], ["Ga", "4i", 0.2002, 0, 0.1243], ["Ga", "4i", 0.3609, 0, 0.5515], ["Ga", "4i", 0.4651, 0, 0.2249]], "relaxed_in": "r²SCAN", "before_relaxation": {"source": "a calculated one from the Alexandria database", "space_group": "C2/m", "cell": {"a": 17.071, "b": 4.201, "c": 10.463, "beta": 107.17}, "sites": [["Y", "2a", 0, 0, 0], ["Y", "4i", 0.1525, 0, 0.6899], ["Au", "2d", 0, 0.5, 0.5], ["Au", "4i", 0.0427, 0, 0.3338], ["Au", "4i", 0.2221, 0, 0.3757], ["Au", "4i", 0.3284, 0, 0.0502], ["Au", "4i", 0.3879, 0, 0.8233], ["Ga", "4i", 0.199, 0, 0.1219], ["Ga", "4i", 0.3596, 0, 0.5506], ["Ga", "4i", 0.4646, 0, 0.2249]]}}, "notes_on_the_results": {"notes": ["Another structure of this formula, one from Alexandria in space group C2/m too but with its atoms arranged differently, lies 11 meV per atom below the crystal. That structure has a formation energy of −0.580 eV per atom and 18.9 Å³ per atom, and is listed with 12 atoms in its primitive cell. On its own mesh of k-points, that structure's gap is zero in r²SCAN.", "No lower state came from starting with parallel or opposed spins."]}, "run_times": {"relaxation_and_ground_state": ["The learned potential PET-MAD, first guess at the structure, which DFT may not use (18 atoms): 21 s on 4 vCPUs (AMD EPYC).", "Our DFT code, r²SCAN single point (18 atoms, 36 k-points, spin-polarised): 19 s on 4 vCPUs (AMD EPYC).", "Our DFT code, r²SCAN single point, 14 runs: from 6 s (18 atoms, 120 k-points, light settings) to 40 s (36 atoms, 60 k-points, spin-polarised, light settings) on 16 vCPUs (AMD EPYC), summing to 3.6 min.", "Our DFT code, r²SCAN relaxation, 2 runs (18 atoms): 23 s (120 k-points, 8 steps) and 30 s (288 k-points, 6 steps) on 16 vCPUs (AMD EPYC).", "Our DFT code, r²SCAN single point with band energies (18 atoms, 144 k-points, bands at 229 k-points): 30 s on 16 vCPUs (AMD EPYC).", "Our DFT code, r²SCAN single point with density of states (18 atoms, 60 k-points, 480-point k-mesh for the density of states): 15 s on 16 vCPUs (AMD EPYC).", "Our DFT code, r²SCAN+SOC single point with density of states (18 atoms, 60 k-points, 480-point k-mesh for the density of states): 61 s on 16 vCPUs (AMD EPYC).", "Together these used 1.7 vCPU-hours."]}}